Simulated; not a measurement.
{"formula": "BiPtAlO6", "space_group": "P-31c", "property": "orbital make-up of the electronic states", "method": {"name": "r²SCAN, with Löwdin's projections of the states", "program": "our DFT code", "known_error": "In our tests on 61 crystals, our DFT code and VASP agreed within 0.05 eV on a centre and 1 point on a share nine times in ten, but another choice of orbitals often changes a share by 10 to 60% of itself, and typically moves a centre by 0.1 eV, or by 0.3 for an early metal's d and 0.7 for a metal's p."}, "notes": ["Our DFT code projects the states on free atoms' orbitals, made orthogonal by Löwdin's method, and our own script averages over energy, so counts and shares are approximate.", "A shell's centre is the mean energy of the middle 80% of its filled states, over all its element's atoms, and its marks are the means around their 10% and 90% points. Its count includes its share of the bonds, so a formally empty shell has one too.", "What a shell has below the lowest energy that is counted, as in the 2s bands of N, O and F, is left out, so its count can be short.", "Energies are from the Fermi level, and states are counted down to −12 eV, or −17 for Bi 6s. A shell may have gaps between its marks, so its centre is a mean and needn't be a level. Weight in a distant band can pull a mark far out, and the centre too.", "Densities of states are of both spins, and are converged to about 5%, except beside narrow peaks and in dips. Those at the Fermi level are averaged over about 0.1 eV, so beside a steep edge they take in its tail.", "The rest of the states lies in shells that aren't named, such as most elements' outer s, or in no orbital, as between the atoms. Most metals' empty p shells aren't projected on, so their neighbours' counts and shares take in part of that weight.", "These states are calculated without spin–orbit coupling, which would split Bi 6p and Pt 5d."], "caution": "The crystal's structure or ground state is in some doubt; see the notes after the results.", "structure": {"cell": {"a": 5.035, "c": 9.086}, "sites": [["Bi", "2b", 0, 0, 0], ["Pt", "2c", "1/3", "2/3", 0.25], ["Al", "2d", "2/3", "1/3", 0.25], ["O", "12i", 0.0142, 0.3627, 0.6337]], "relaxed_in": "r²SCAN", "starting_structure": "a calculated one from the Alexandria database"}, "values": {"filled_shells": {"Bi 6s": {"electrons_per_atom": 1.2, "centre_eV": -9.89, "lower_mark_eV": -10.7, "upper_mark_eV": -3.8}, "Bi 6p": {"electrons_per_atom": 1.1, "centre_eV": -5.36, "lower_mark_eV": -7.3, "upper_mark_eV": -2.5}, "Pt 5d": {"electrons_per_atom": 7.5, "centre_eV": -4.14, "lower_mark_eV": -7.0, "upper_mark_eV": -0.5}, "Al 3p": {"electrons_per_atom": 0.6, "centre_eV": -4.81, "lower_mark_eV": -7.0, "upper_mark_eV": -1.9}, "O 2p": {"electrons_per_atom": 5.0, "centre_eV": -3.63, "lower_mark_eV": -6.8, "upper_mark_eV": -1.0}}, "states_at_the_fermi_level_per_eV_per_atom": null, "mean_states_per_eV_per_atom_in_ranges_from_the_fermi_level": {"−1.5 to 0 eV": 0.48, "−0.3 to 0 eV": 0.5, "0 to 0.3 eV": 0.014, "0 to 1.5 eV": 0.15}, "shares_at_the_fermi_level_percent": {"O 2p": 68, "Pt 5d": 29, "Bi 6s": 1, "the rest": 2}, "states_at_the_fermi_level_per_eV_per_atom_of_its_element": null}, "ground_state": {"method": "r²SCAN", "program": "our DFT code", "energy_above_hull_meV_per_atom": 75, "magnetic_order": "none"}, "notes_on_the_results": {"notes": ["No value is given for the states at the Fermi level, since the states vary too steeply with energy there for an average to describe them.", "Within 1.5 eV of the Fermi level the density of states, per eV and atom and averaged over about 0.1 eV, is highest (0.71) at −0.65 eV. It stays above half of that from −0.78 to −0.03 eV. Within 1.5 eV of the Fermi level it is lowest (0.013) at +0.20 eV.", "The remaining notes are on the crystal's structure and ground state.", "The ground state's bands, in r²SCAN, touch or overlap only slightly, and that functional can close a real gap."]}, "run_times": {"this_property": ["Our DFT code, r²SCAN single point with density of states (18 atoms, 256 k-points, 1,800-point k-mesh for the density of states): 20 s on 16 vCPUs (AMD EPYC)."]}}